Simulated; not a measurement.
{"material": "amorphous Ba₀.₆Al₀.₄O₁.₂ on InGaAs₂", "family": "amorphous insulators on silicon, germanium and other cubic channels", "design": {"channel": "InGaAs2", "host": "Ba", "guest": "Al", "share": 0.4, "nitrogen": 0}, "what": "one periodic stack of amorphous Ba₀.₆Al₀.₄O₁.₂ and InGaAs₂(001), with two interfaces", "formula": "Al26Ba39Ga24In24As40O90", "method": "A stack is periodic, with two abrupt interfaces on InGaAs₂(001), and has no native oxide, interlayer, hydrogen or fixed charge. Both of the channel's faces end in Ga and In. The insulator has just enough extra anions to take the electrons of the faces' cut bonds. The channel is an unstrained, ordered cell of eight atoms, and not a random alloy. The insulator was melted and quenched between the faces by the learned potential PET-MAD, with every mass set to 25 u, under restraints that keep the channel whole, its back bonds free of anions, the anions apart and the film unpolarised. Then r²SCAN relaxed it for up to about eight steps at one k-point, with the channel's inner planes held, and lined up the two sides by the potentials at their atoms. The insulator's edges are medians over 6 cells of the glass alone, which PET-MAD quenched and r²SCAN relaxed. They are from PBE0 with 1/ε∞ of exact exchange, in one snapshot of PET-MAD's zero-point and 300 K vibrations. The channel's edges are HSE06's at r²SCAN's lattice, with the valence edge raised as spin–orbit coupling raises r²SCAN's. The code is our DFT code, but for the channel's lattice and spin–orbit shift and the glass's ε∞, which are VASP's.", "check_against_measurements": {"summary": "This method failed its check, against internal photoemission from one group on 12 channels and photoemission from seven groups on silicon. Between channels, a change in the insulator's conduction edge over the channel's valence edge was 0.68 eV off (root mean square), where 0.5 was allowed and predicting no change gives 0.70. A change of insulator was 0.69 eV off for electrons, against 0.64, and 0.87 for holes, against 0.92. Without silica, both were about twice as far off as predicting no change. Against internal photoemission, the conduction edges of insulators other than silica lay 0.5 eV too low on silicon, on average, and 0.5 eV too high on germanium. Barriers for holes were 0.7 eV too high on average, and Al₂O₃'s and HfO₂'s on silicon 0.9 to 2.3 eV too high. Nine of the alloy channels weren't compared, SiGe among them. The channel's gap, which the barrier for electrons subtracts, is unchecked, as are the density, the permittivity and the bonds.", "properties": {}}, "caveats": ["The potential feels no long-range field, and it sets where the ions near the interface end up, and so the interface's dipole. Melting eight pairs again in r²SCAN moved their mean barriers by up to 0.7 eV, and the standard errors leave that out.", "A stack has a gap if r²SCAN gives it over 0.3 eV at its one k-point. The others are averaged in, and the mean is unsound if they are the majority.", "By our own rule, a cell is partly crystallised if its cations' strongest Bragg peak is over half a perfect crystal's. Glassy ones have 0.15 to 0.4 of it, and some lie between.", "The hybrid's gaps of these glasses can miss those of real films by about 2 eV either way. Silica's is 9.9 eV against a measured 8.9 (Afanas'ev and Stesmans, 2000)."], "this_stack": {"electron_barrier_ev": 2.217, "hole_barrier_ev": 2.619, "r2scan_gap_at_one_k_point_ev": 1.611}, "mean_of_all_stacks": {"electron_barrier_ev": 2.666, "hole_barrier_ev": 2.172, "percent_with_a_gap": 100.0}, "partly_crystallised": false, "strongest_bragg_peak_of_the_cations": 0.149, "mean_atom_of_the_channel_faces": {"bonds_to_insulator_anions": 2.0, "bonds_to_insulator_cations": 0.062, "bonds_along_the_face": 0.0, "share_with_under_four_bonds": 0.062}, "largest_force_left_ev_angstrom": 0.09, "quench_ps": 13.8, "structure_from_learned_potential": {"lattice_angstrom": [[11.782, 0.0, 0.0], [0.0, 11.782, 0.0], [0.0, 0.0, 37.926]], "sites_fractional": [["Ga", 0.9828, 0.9842, 0.3924], ["In", 0.2574, 0.2565, 0.3884], ["Ga", 0.9919, 0.4933, 0.3829], ["In", 0.2111, 0.7124, 0.3916], ["Ga", 0.4837, 0.9873, 0.3774], ["In", 0.773, 0.275, 0.3916], ["Ga", 0.4828, 0.4803, 0.385], ["In", 0.7738, 0.7592, 0.3956], ["As", 0.1124, 0.364, 0.3483], ["As", 0.3792, 0.1286, 0.346], ["As", 0.1105, 0.8697, 0.353], ["As", 0.3754, 0.6252, 0.3506], ["As", 0.6208, 0.3724, 0.3497], ["As", 0.8833, 0.1249, 0.3529], ["As", 0.6188, 0.8594, 0.3514], ["As", 0.8791, 0.6308, 0.3491], ["Ga", 0.9958, 0.243, 0.3106], ["In", 0.2425, 0.9918, 0.3108], ["Ga", 0.9994, 0.7509, 0.3108], ["In", 0.2468, 0.497, 0.3107], ["Ga", 0.5041, 0.2528, 0.3096], ["In", 0.7483, 0.0001, 0.3122], ["Ga", 0.4952, 0.7449, 0.3107], ["In", 0.7487, 0.5009, 0.3105], ["As", 0.1151, 0.125, 0.2718], ["As", 0.385, 0.375, 0.2718], ["As", 0.1151, 0.625, 0.2718], ["As", 0.385, 0.875, 0.2718], ["As", 0.6151, 0.125, 0.2718], ["As", 0.885, 0.375, 0.2718], ["As", 0.6151, 0.625, 0.2718], ["As", 0.885, 0.875, 0.2718], ["Ga", 0.0, 0.0, 0.233], ["In", 0.25, 0.25, 0.233], ["Ga", 0.0, 0.5, 0.233], ["In", 0.25, 0.75, 0.233], ["Ga", 0.5, 0.0, 0.233], ["In", 0.75, 0.25, 0.233], ["Ga", 0.5, 0.5, 0.233], ["In", 0.75, 0.75, 0.233], ["As", 0.1151, 0.375, 0.1942], ["As", 0.385, 0.125, 0.1942], ["As", 0.1151, 0.875, 0.1942], ["As", 0.385, 0.625, 0.1942], ["As", 0.6151, 0.375, 0.1942], ["As", 0.885, 0.125, 0.1942], ["As", 0.6151, 0.875, 0.1942], ["As", 0.885, 0.625, 0.1942], ["Ga", 0.0, 0.25, 0.1553], ["In", 0.25, 0.0, 0.1553], ["Ga", 0.0, 0.75, 0.1553], ["In", 0.25, 0.5, 0.1553], ["Ga", 0.5, 0.25, 0.1553], ["In", 0.75, 0.0, 0.1553], ["Ga", 0.5, 0.75, 0.1553], ["In", 0.75, 0.5, 0.1553], ["As", 0.1151, 0.125, 0.1165], ["As", 0.385, 0.375, 0.1165], ["As", 0.1151, 0.625, 0.1165], ["As", 0.385, 0.875, 0.1165], ["As", 0.6151, 0.125, 0.1165], ["As", 0.885, 0.375, 0.1165], ["As", 0.6151, 0.625, 0.1165], ["As", 0.885, 0.875, 0.1165], ["Ga", 0.9976, 0.0048, 0.078], ["In", 0.2442, 0.2571, 0.0763], ["Ga", 0.9972, 0.5042, 0.079], ["In", 0.2495, 0.7508, 0.0769], ["Ga", 0.5055, 0.0011, 0.0779], ["In", 0.7461, 0.2526, 0.0748], ["Ga", 0.501, 0.4974, 0.0771], ["In", 0.7484, 0.7529, 0.0756], ["As", 0.1121, 0.3938, 0.0382], ["As", 0.3941, 0.1342, 0.0405], ["As", 0.1161, 0.8863, 0.0396], ["As", 0.3883, 0.6237, 0.039], ["As", 0.6068, 0.3783, 0.0342], ["As", 0.8865, 0.1236, 0.0364], ["As", 0.6178, 0.8846, 0.0361], ["As", 0.8902, 0.6266, 0.0379], ["Ga", 0.9783, 0.28, 0.003], ["In", 0.2782, 0.9925, 0.005], ["Ga", 0.0143, 0.7501, 0.0009], ["In", 0.2431, 0.5268, 0.9965], ["Ga", 0.5039, 0.2324, 0.9936], ["In", 0.7403, 0.0176, 0.9935], ["Ga", 0.4893, 0.7622, 0.0011], ["In", 0.7594, 0.4958, 0.9998], ["Al", 0.0077, 0.9703, 0.7037], ["O", 0.6758, 0.8915, 0.6096], ["Ba", 0.8953, 0.5313, 0.5365], ["Ba", 0.8894, 0.9461, 0.6182], ["O", 0.1946, 0.4209, 0.7401], ["Al", 0.4968, 0.9688, 0.8251], ["Ba", 0.7173, 0.2511, 0.9351], ["O", 0.2716, 0.1122, 0.6318], ["Al", 0.8275, 0.4609, 0.7763], ["Ba", 0.9083, 0.6929, 0.7169], ["O", 0.3686, 0.264, 0.5624], ["Ba", 0.0297, 0.0091, 0.9458], ["O", 0.7898, 0.4974, 0.7325], ["Al", 0.2494, 0.9427, 0.8171], ["Ba", 0.3065, 0.335, 0.6266], ["O", 0.2332, 0.2729, 0.8392], ["O", 0.04, 0.0456, 0.4321], ["O", 0.3863, 0.0095, 0.5626], ["Al", 0.0362, 0.084, 0.5364], ["O", 0.0514, 0.8599, 0.731], ["O", 0.7202, 0.7133, 0.4442], ["O", 0.2199, 0.4973, 0.802], ["O", 0.497, 0.6537, 0.583], ["O", 0.8674, 0.9545, 0.6874], ["O", 0.2366, 0.2269, 0.4409], ["Al", 0.1665, 0.1222, 0.6649], ["Ba", 0.3515, 0.6762, 0.8078], ["O", 0.7289, 0.0516, 0.7402], ["O", 0.8562, 0.3524, 0.9816], ["Ba", 0.6331, 0.3456, 0.6568], ["O", 0.3562, 0.839, 0.9843], ["O", 0.3193, 0.635, 0.9413], ["O", 0.0861, 0.4302, 0.8745], ["O", 0.5775, 0.7086, 0.9668], ["Ba", 0.0429, 0.6636, 0.4683], ["O", 0.146, 0.6779, 0.9821], ["O", 0.2819, 0.3874, 0.9635], ["O", 0.1015, 0.5752, 0.4071], ["Al", 0.316, 0.4208, 0.7723], ["O", 0.041, 0.5729, 0.6794], ["Al", 0.3819, 0.1026, 0.6648], ["Ba", 0.3253, 0.6967, 0.5346], ["O", 0.8473, 0.7656, 0.8452], ["O", 0.7087, 0.4324, 0.5173], ["O", 0.6191, 0.0301, 0.5331], ["O", 0.2776, 0.1111, 0.6993], ["Ba", 0.6566, 0.7932, 0.5525], ["Al", 0.8302, 0.0907, 0.7083], ["Ba", 0.9486, 0.9246, 0.8183], ["Ba", 0.2693, 0.5958, 0.6966], ["O", 0.0224, 0.8678, 0.8802], ["Ba", 0.0157, 0.2696, 0.4545], ["O", 0.7966, 0.5849, 0.8007], ["Al", 0.2179, 0.3568, 0.8769], ["O", 0.3943, 0.3616, 0.4015], ["Ba", 0.9611, 0.3011, 0.8398], ["Ba", 0.4851, 0.1956, 0.4464], ["Al", 0.3965, 0.6006, 0.6142], ["Al", 0.4781, 0.9896, 0.5238], ["Ba", 0.1852, 0.3974, 0.5397], ["O", 0.454, 0.4996, 0.6441], ["Ba", 0.6049, 0.6193, 0.752], ["O", 0.0067, 0.4363, 0.5827], ["O", 0.398, 0.0995, 0.5019], ["O", 0.384, 0.8947, 0.8042], ["O", 0.0763, 0.6462, 0.7634], ["Ba", 0.8085, 0.8244, 0.914], ["O", 0.5955, 0.8307, 0.728], ["O", 0.1492, 0.8415, 0.8003], ["O", 0.9745, 0.0981, 0.7274], ["O", 0.2418, 0.1078, 0.9645], ["O", 0.3245, 0.4554, 0.8932], ["Al", 0.6137, 0.6059, 0.9365], ["O", 0.4668, 0.2719, 0.9467], ["Ba", 0.6105, 0.2047, 0.7775], ["Ba", 0.5677, 0.0846, 0.6022], ["O", 0.4511, 0.9848, 0.423], ["Al", 0.256, 0.7568, 0.9588], ["O", 0.2778, 0.761, 0.7398], ["O", 0.6163, 0.1354, 0.9813], ["O", 0.5932, 0.9852, 0.7902], ["O", 0.421, 0.5158, 0.7592], ["O", 0.7499, 0.5481, 0.9476], ["O", 0.889, 0.407, 0.4089], ["O", 0.4439, 0.1124, 0.8327], ["Ba", 0.398, 0.9353, 0.7349], ["Ba", 0.2462, 0.9056, 0.6128], ["O", 0.2349, 0.0767, 0.7969], ["O", 0.6982, 0.2691, 0.5975], ["O", 0.8057, 0.2138, 0.6834], ["O", 0.6088, 0.7018, 0.8222], ["Ba", 0.6722, 0.4845, 0.859], ["O", 0.695, 0.2551, 0.4391], ["Ba", 0.8667, 0.9477, 0.4789], ["Ba", 0.7523, 0.2165, 0.5318], ["Ba", 0.704, 0.4876, 0.4532], ["O", 0.2561, 0.7322, 0.444], ["Ba", 0.3668, 0.0619, 0.9065], ["O", 0.3649, 0.5082, 0.509], ["O", 0.4732, 0.2147, 0.657], ["O", 0.1773, 0.1404, 0.5331], ["Al", 0.7552, 0.7247, 0.8125], ["O", 0.4325, 0.6629, 0.8696], ["O", 0.6464, 0.6802, 0.896], ["Ba", 0.2229, 0.0081, 0.465], ["O", 0.5103, 0.55, 0.4269], ["O", 0.5274, 0.4873, 0.9274], ["Ba", 0.968, 0.3795, 0.7015], ["O", 0.3637, 0.2797, 0.7796], ["O", 0.0599, 0.261, 0.9613], ["O", 0.2864, 0.5289, 0.5901], ["O", 0.0899, 0.9954, 0.6657], ["O", 0.9627, 0.1032, 0.5762], ["Al", 0.3216, 0.6117, 0.8957], ["O", 0.241, 0.9425, 0.8626], ["O", 0.3277, 0.7126, 0.6376], ["Ba", 0.0335, 0.6281, 0.8422], ["O", 0.831, 0.3701, 0.8846], ["O", 0.98, 0.4317, 0.7781], ["O", 0.881, 0.8851, 0.4124], ["Ba", 0.2959, 0.4895, 0.4494], ["Ba", 0.0913, 0.6116, 0.6134], ["Al", 0.3243, 0.1368, 0.5432], ["O", 0.0448, 0.4623, 0.4891], ["O", 0.8768, 0.7768, 0.531], ["O", 0.0415, 0.8194, 0.5914], ["O", 0.2314, 0.2477, 0.9086], ["Al", 0.324, 0.1872, 0.8154], ["O", 0.2053, 0.6923, 0.8764], ["Ba", 0.9635, 0.4602, 0.9314], ["O", 0.2056, 0.863, 0.931], ["Al", 0.0185, 0.8082, 0.5454], ["Al", 0.4042, 0.405, 0.9333], ["Al", 0.6774, 0.9185, 0.7569], ["O", 0.9425, 0.1428, 0.5041], ["O", 0.7593, 0.349, 0.7985], ["O", 0.4417, 0.9692, 0.6618], ["Al", 0.5546, 0.7459, 0.8652], ["O", 0.1022, 0.2537, 0.6641], ["O", 0.0519, 0.9376, 0.522], ["Ba", 0.9269, 0.2661, 0.6149], ["Ba", 0.1584, 0.1978, 0.7472], ["Al", 0.1664, 0.8378, 0.8869], ["O", 0.5386, 0.8947, 0.8633], ["Ba", 0.4977, 0.7694, 0.4455], ["Al", 0.1434, 0.7812, 0.7574], ["O", 0.9413, 0.82, 0.966], ["O", 0.8065, 0.0357, 0.9432], ["Ba", 0.5571, 0.7991, 0.6543], ["O", 0.4747, 0.8496, 0.5083], ["Ba", 0.517, 0.4367, 0.5522], ["Al", 0.2077, 0.2516, 0.9538], ["O", 0.7758, 0.8209, 0.7766], ["O", 0.1047, 0.6928, 0.5317], ["Al", 0.1103, 0.5021, 0.7703]]}, "structure_after_r2scan": {"lattice_angstrom": [[11.782, 0.0, 0.0], [0.0, 11.782, 0.0], [0.0, 0.0, 37.926]], "sites_fractional": [["Ga", 0.9854, 0.9804, 0.3934], ["In", 0.2588, 0.2549, 0.3881], ["Ga", 0.9944, 0.4904, 0.3834], ["In", 0.2129, 0.7098, 0.3914], ["Ga", 0.4833, 0.9861, 0.3774], ["In", 0.7768, 0.2728, 0.3926], ["Ga", 0.485, 0.4779, 0.3853], ["In", 0.7736, 0.7593, 0.3959], ["As", 0.1132, 0.3622, 0.348], ["As", 0.3808, 0.128, 0.3456], ["As", 0.1115, 0.867, 0.3529], ["As", 0.3787, 0.624, 0.3508], ["As", 0.6231, 0.3694, 0.3501], ["As", 0.8863, 0.1229, 0.3534], ["As", 0.6186, 0.8584, 0.3513], ["As", 0.881, 0.6294, 0.3497], ["Ga", 0.9953, 0.2423, 0.3105], ["In", 0.2424, 0.9912, 0.311], ["Ga", 0.9988, 0.7498, 0.3109], ["In", 0.2474, 0.4971, 0.3111], ["Ga", 0.5051, 0.2533, 0.3096], ["In", 0.749, 0.0003, 0.3127], ["Ga", 0.495, 0.7446, 0.3105], ["In", 0.7492, 0.5008, 0.311], ["As", 0.1151, 0.125, 0.2718], ["As", 0.385, 0.375, 0.2718], ["As", 0.1151, 0.625, 0.2718], ["As", 0.385, 0.875, 0.2718], ["As", 0.6151, 0.125, 0.2718], ["As", 0.885, 0.375, 0.2718], ["As", 0.6151, 0.625, 0.2718], ["As", 0.885, 0.875, 0.2718], ["Ga", 0.0, 0.0, 0.233], ["In", 0.25, 0.25, 0.233], ["Ga", 0.0, 0.5, 0.233], ["In", 0.25, 0.75, 0.233], ["Ga", 0.5, 0.0, 0.233], ["In", 0.75, 0.25, 0.233], ["Ga", 0.5, 0.5, 0.233], ["In", 0.75, 0.75, 0.233], ["As", 0.1151, 0.375, 0.1942], ["As", 0.385, 0.125, 0.1942], ["As", 0.1151, 0.875, 0.1942], ["As", 0.385, 0.625, 0.1942], ["As", 0.6151, 0.375, 0.1942], ["As", 0.885, 0.125, 0.1942], ["As", 0.6151, 0.875, 0.1942], ["As", 0.885, 0.625, 0.1942], ["Ga", 0.0, 0.25, 0.1553], ["In", 0.25, 0.0, 0.1553], ["Ga", 0.0, 0.75, 0.1553], ["In", 0.25, 0.5, 0.1553], ["Ga", 0.5, 0.25, 0.1553], ["In", 0.75, 0.0, 0.1553], ["Ga", 0.5, 0.75, 0.1553], ["In", 0.75, 0.5, 0.1553], ["As", 0.1151, 0.125, 0.1165], ["As", 0.385, 0.375, 0.1165], ["As", 0.1151, 0.625, 0.1165], ["As", 0.385, 0.875, 0.1165], ["As", 0.6151, 0.125, 0.1165], ["As", 0.885, 0.375, 0.1165], ["As", 0.6151, 0.625, 0.1165], ["As", 0.885, 0.875, 0.1165], ["Ga", 0.998, 0.004, 0.0783], ["In", 0.2442, 0.2568, 0.0766], ["Ga", 0.9974, 0.5036, 0.0791], ["In", 0.2502, 0.7495, 0.0774], ["Ga", 0.5061, 0.0, 0.0778], ["In", 0.7455, 0.252, 0.0747], ["Ga", 0.5015, 0.4965, 0.0773], ["In", 0.7481, 0.7523, 0.076], ["As", 0.1128, 0.3926, 0.0386], ["As", 0.3922, 0.1315, 0.0413], ["As", 0.1157, 0.8835, 0.0407], ["As", 0.3864, 0.6204, 0.04], ["As", 0.6039, 0.3751, 0.0344], ["As", 0.8857, 0.1207, 0.0373], ["As", 0.6166, 0.8811, 0.0362], ["As", 0.8883, 0.6247, 0.0387], ["Ga", 0.9775, 0.2773, 0.0044], ["In", 0.2777, 0.9875, 0.0058], ["Ga", 0.0127, 0.7476, 0.0025], ["In", 0.2436, 0.5244, 0.9964], ["Ga", 0.5019, 0.2249, 0.9941], ["In", 0.7414, 0.0123, 0.994], ["Ga", 0.488, 0.7562, 0.0019], ["In", 0.7592, 0.4917, 0.0007], ["Al", 0.0134, 0.9571, 0.7039], ["O", 0.6835, 0.8765, 0.6088], ["Ba", 0.9033, 0.5249, 0.5359], ["Ba", 0.8967, 0.9357, 0.618], ["O", 0.1985, 0.4085, 0.7411], ["Al", 0.4983, 0.9574, 0.8253], ["Ba", 0.7141, 0.2475, 0.9365], ["O", 0.2794, 0.1013, 0.6321], ["Al", 0.8306, 0.4471, 0.7771], ["Ba", 0.911, 0.6809, 0.7165], ["O", 0.3756, 0.2561, 0.5622], ["Ba", 0.0256, 0.006, 0.9473], ["O", 0.7942, 0.4843, 0.7334], ["Al", 0.2488, 0.9316, 0.8177], ["Ba", 0.3151, 0.3231, 0.6263], ["O", 0.2437, 0.2601, 0.8419], ["O", 0.0428, 0.0398, 0.4334], ["O", 0.3925, 0.0015, 0.5611], ["Al", 0.0473, 0.075, 0.5368], ["O", 0.0554, 0.844, 0.7304], ["O", 0.7202, 0.712, 0.4444], ["O", 0.2221, 0.4848, 0.803], ["O", 0.5007, 0.6462, 0.5849], ["O", 0.8734, 0.9413, 0.6875], ["O", 0.2396, 0.2246, 0.4408], ["Al", 0.1752, 0.1104, 0.6654], ["Ba", 0.3546, 0.6643, 0.8075], ["O", 0.7343, 0.0349, 0.7411], ["O", 0.856, 0.3497, 0.9831], ["Ba", 0.645, 0.3275, 0.6564], ["O", 0.355, 0.834, 0.9855], ["O", 0.3152, 0.629, 0.9434], ["O", 0.0847, 0.4172, 0.8743], ["O", 0.5771, 0.6987, 0.9685], ["Ba", 0.0465, 0.6634, 0.4677], ["O", 0.1438, 0.6754, 0.9839], ["O", 0.2844, 0.3794, 0.9658], ["O", 0.1052, 0.5725, 0.4072], ["Al", 0.3188, 0.4086, 0.7733], ["O", 0.0417, 0.5594, 0.68], ["Al", 0.3909, 0.0889, 0.6645], ["Ba", 0.3298, 0.6917, 0.5349], ["O", 0.8498, 0.7464, 0.847], ["O", 0.7118, 0.4295, 0.5176], ["O", 0.6267, 0.0154, 0.5326], ["O", 0.288, 0.0988, 0.6996], ["Ba", 0.6622, 0.7859, 0.5501], ["Al", 0.8352, 0.0754, 0.7092], ["Ba", 0.9475, 0.9114, 0.8208], ["Ba", 0.2749, 0.5829, 0.6968], ["O", 0.0169, 0.8703, 0.8838], ["Ba", 0.0199, 0.2626, 0.4551], ["O", 0.7957, 0.5687, 0.8022], ["Al", 0.2181, 0.348, 0.8779], ["O", 0.3941, 0.3609, 0.4013], ["Ba", 0.9578, 0.286, 0.8402], ["Ba", 0.4884, 0.1969, 0.4449], ["Al", 0.3984, 0.591, 0.6152], ["Al", 0.4846, 0.9814, 0.5224], ["Ba", 0.1913, 0.3894, 0.539], ["O", 0.4542, 0.4949, 0.647], ["Ba", 0.609, 0.6039, 0.7514], ["O", 0.0144, 0.4267, 0.5824], ["O", 0.4096, 0.0955, 0.5009], ["O", 0.3837, 0.8834, 0.8055], ["O", 0.0775, 0.633, 0.7646], ["Ba", 0.8066, 0.8136, 0.9158], ["O", 0.5994, 0.8142, 0.7289], ["O", 0.1478, 0.8309, 0.8009], ["O", 0.9792, 0.083, 0.7283], ["O", 0.2404, 0.1024, 0.9659], ["O", 0.3212, 0.4495, 0.8952], ["Al", 0.6123, 0.5966, 0.9375], ["O", 0.466, 0.2611, 0.9469], ["Ba", 0.6149, 0.1905, 0.7756], ["Ba", 0.5761, 0.0698, 0.6012], ["O", 0.4497, 0.9829, 0.4228], ["Al", 0.2533, 0.7531, 0.9602], ["O", 0.2808, 0.7456, 0.7417], ["O", 0.6175, 0.1312, 0.9836], ["O", 0.5921, 0.9725, 0.7896], ["O", 0.4247, 0.5036, 0.7612], ["O", 0.7501, 0.5415, 0.9483], ["O", 0.893, 0.4037, 0.4097], ["O", 0.4477, 0.1005, 0.8337], ["Ba", 0.4027, 0.9199, 0.7347], ["Ba", 0.2481, 0.8976, 0.6116], ["O", 0.2371, 0.0669, 0.7982], ["O", 0.7123, 0.249, 0.5974], ["O", 0.8092, 0.2008, 0.6855], ["O", 0.609, 0.6857, 0.8239], ["Ba", 0.6712, 0.473, 0.8587], ["O", 0.7019, 0.2514, 0.4407], ["Ba", 0.8729, 0.944, 0.4798], ["Ba", 0.7508, 0.2131, 0.5291], ["Ba", 0.7086, 0.4877, 0.4528], ["O", 0.2564, 0.7321, 0.4437], ["Ba", 0.3585, 0.0574, 0.9061], ["O", 0.3678, 0.5031, 0.509], ["O", 0.4828, 0.2004, 0.6563], ["O", 0.1866, 0.1332, 0.5307], ["Al", 0.7558, 0.7088, 0.8141], ["O", 0.4262, 0.6592, 0.8713], ["O", 0.6431, 0.6692, 0.897], ["Ba", 0.2323, 0.0025, 0.4635], ["O", 0.5137, 0.5441, 0.4276], ["O", 0.5253, 0.4781, 0.9295], ["Ba", 0.9709, 0.363, 0.7022], ["O", 0.3671, 0.2677, 0.7804], ["O", 0.0592, 0.2562, 0.963], ["O", 0.2941, 0.5153, 0.5901], ["O", 0.0985, 0.9838, 0.6667], ["O", 0.9895, 0.0885, 0.5791], ["Al", 0.3168, 0.6058, 0.8975], ["O", 0.2364, 0.932, 0.8633], ["O", 0.3234, 0.7013, 0.6374], ["Ba", 0.0348, 0.6115, 0.8418], ["O", 0.8298, 0.3582, 0.8854], ["O", 0.983, 0.4192, 0.7798], ["O", 0.8841, 0.881, 0.4133], ["Ba", 0.2937, 0.4856, 0.4491], ["Ba", 0.0993, 0.6015, 0.6136], ["Al", 0.3329, 0.1302, 0.5418], ["O", 0.0508, 0.458, 0.4885], ["O", 0.883, 0.7682, 0.5307], ["O", 0.0453, 0.8065, 0.5917], ["O", 0.2296, 0.2427, 0.9107], ["Al", 0.3287, 0.1756, 0.8161], ["O", 0.1962, 0.6844, 0.8798], ["Ba", 0.9622, 0.4521, 0.9312], ["O", 0.2035, 0.8594, 0.9324], ["Al", 0.024, 0.7991, 0.5454], ["Al", 0.4031, 0.3951, 0.9343], ["Al", 0.6801, 0.9032, 0.7577], ["O", 0.9469, 0.1371, 0.507], ["O", 0.763, 0.3334, 0.799], ["O", 0.4483, 0.9547, 0.662], ["Al", 0.5529, 0.7352, 0.866], ["O", 0.1104, 0.2416, 0.6659], ["O", 0.0592, 0.9286, 0.5223], ["Ba", 0.9387, 0.2539, 0.6138], ["Ba", 0.1654, 0.1849, 0.747], ["Al", 0.1602, 0.8318, 0.8887], ["O", 0.5436, 0.8843, 0.8633], ["Ba", 0.4977, 0.7643, 0.4438], ["Al", 0.1449, 0.7678, 0.7582], ["O", 0.9362, 0.8189, 0.9686], ["O", 0.803, 0.0305, 0.9432], ["Ba", 0.5612, 0.7837, 0.6527], ["O", 0.4757, 0.8416, 0.507], ["Ba", 0.5179, 0.434, 0.5519], ["Al", 0.2066, 0.2463, 0.9557], ["O", 0.7766, 0.8072, 0.779], ["O", 0.11, 0.684, 0.5317], ["Al", 0.1132, 0.4892, 0.771]]}, "definitions": "The barrier for holes is the channel's valence edge less the insulator's, and that for electrons is the insulator's conduction edge less the channel's. By our own rule, the glass's valence edge passes over one filled level for every 20 anions, which in oxides usually puts it 0.2 to 0.7 eV under the highest, and with nitrogen can put it further. Its conduction edge passes over up to as many empty levels that are spread over fewer than ten atoms.", "run_times": ["r²SCAN and HSE06 on the channel's crystal in our DFT code (8 atoms): 279 s on 16 vCPUs (AMD EPYC).", "melt, quench and vibrations of the glass with PET-MAD, 6 runs (99 atoms): 1,309 to 2,111 s each on 4 vCPUs (AMD EPYC).", "r²SCAN relaxation of the glass in our DFT code, 6 runs (99 atoms): 98 to 584 s each on 16 vCPUs (AMD EPYC).", "levels of the glass in our DFT code, once with HSE06 and twice with dielectric-dependent PBE0, 6 runs (99 atoms): 202 to 371 s each on 16 vCPUs (AMD EPYC).", "melt and quench of the insulator on the channel with PET-MAD, 10 runs (243 atoms): 943 to 1,547 s each on 16 vCPUs (AMD EPYC).", "r²SCAN relaxation of the stack in our DFT code, 10 runs (243 atoms): 413 to 947 s each on 16 vCPUs (AMD EPYC, Intel Xeon)."]}